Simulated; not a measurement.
{"material": "amorphous SiO₂/largely crystalline HfO₂ with an oxide layer of 75% Tc and 25% Ba", "family": "dipole layers between amorphous silica and largely crystalline hafnia", "design": {"dopant": "Tc", "codopant": "Ba", "share": 25}, "added_cations_1e14_per_cm2": {"Ba": 1.81, "Tc": 5.44}, "method": "Learned potentials made this structure. NEP89 quenched the two films, and PET-MAD relaxed them, and then, with every mass set to 25 u, melted the middle of the stack at 5000 K, held it at 3200 K for 4.5 ps, cooled it to 1400 K in 9 ps and then to 100 K, and relaxed it. r²SCAN at 500 eV (PAW, Γ point, dipole correction) then relaxed it for up to 12 steps, towards 0.12 eV/Å. Atoms tagged 0 stayed where the potentials put them, and those tagged 2 moved as one body. The undoped stacks' and crystalline oxides' values were calculated beforehand in the DFT code, with the same PAW files. A threshold shift is the vacuum step of a blank, which is the same stack with a layer of HfO₂, less this stack's. In trials with Tc alone, no chain of bonds joined the silica to the hafnia in 8 of 11 cells. The shift of such a cell is that of two separate faces with the oxide between them, and not of a bonded gate stack.", "check_against_measurements": "This method missed its check: for six elements, differences between mean shifts were 0.32 V off, where 0.25 was allowed and predicting no change gives 0.44. That supports a large change's direction, and not its size. The other quantities are unchecked. No measured shift was compared for Ba. No measured shift was compared for Tc.", "limits": "There is no silicon channel, gate metal or fixed charge, and the layer was put at the interface by hand. The potentials have no explicit long-range electrostatics. PET-MAD's energies favour large dipoles more than r²SCAN's do, so it probably exaggerates differences between layers. The slab's free faces can set its gap. The melt's height is fixed by an assumed volume for each oxide, which the added thickness mostly repeats.", "note": "This is one small glass. Its step scatters from glass to glass by 0.6 to 1.2 V, depending on the layer, so only the mean of many is a prediction. A state's shares are as the DFT code divides it among the atoms, and another division would give other shares.", "zero_of_the_shifts": "The blank only adds HfO₂ to HfO₂, which should shift nothing, yet its vacuum step lies 0.26 ± 0.05 V from that of the stack with no layer, for an unknown cause. So the zero of these shifts is unsure by about that much, and those from the blank were mostly more negative than the measured ones.", "r2SCAN": {"vacuum_step_hafnia_less_silica_eV": -1.465, "slab_gap_eV": 1.253, "highest_filled_state_shares": {"Si": 0.05, "O": 0.91, "Hf": 0.0, "Tc": 0.0, "Ba": 0.04}, "lowest_empty_state_shares": {"Si": 0.0, "O": 0.46, "Hf": 0.02, "Tc": 0.51, "Ba": 0.01}, "threshold_shift_V": -0.015, "largest_force_left_eV_per_angstrom": 0.104, "dopants": {"Ba": {"effective_coordination_number": 2.8, "oxygen_bond_angstrom": 2.465, "share_of_its_oxygens_on_Si": 0.5, "share_of_its_oxygens_on_Hf": 0.33}, "Tc": {"effective_coordination_number": 3.95, "oxygen_bond_angstrom": 1.719, "share_of_its_oxygens_on_Si": 0.04, "share_of_its_oxygens_on_Hf": 0.44}}, "Si_O_Si_bridges": 46, "oxygens_on_one_Si": 4, "O_O_bonds": 0}, "structure_from_the_learned_potentials": {"cell_angstrom": [10.5, 10.5, 32.0], "elements": "Si O Si O O O O O O Si O O Si O O O Si O O O Si O O O Si O O O O O Si O Si Si Si Si Si Si O O O O O Si Si O O O Si O O Si O Si Si O O Si O Si O O O O Si O O O O O Si O O Hf O O O O O O O O Hf Hf O Hf O O Hf O O O O O O O O O Hf Hf Hf Hf Hf Hf Hf O Hf O O O O O Hf Hf Hf Hf O O O Hf O O O Hf O O O Hf O O O O O Hf Hf O O O O Hf O Hf O O O Tc O O Tc O Tc O O O O O O O O Tc Ba O O O O O O O O O Ba Tc O Tc O", "tags": "0010100110000100011111110000010100001110001101101101011001100100011011102112212211121121212121122212121112211112112122112222112222121221121212211111111111111111111111111111111", "positions_angstrom": [[4.132, 8.754, 6.043], [2.688, 8.373, 5.341], [8.988, 9.697, 11.731], [7.721, 10.191, 6.404], [8.133, 8.45, 12.361], [3.812, 10.216, 6.651], [1.936, 1.716, 6.161], [4.091, 2.859, 10.303], [3.782, 9.251, 12.368], [5.612, 3.394, 6.755], [0.353, 2.418, 8.251], [10.269, 0.332, 6.757], [8.254, 7.881, 8.578], [9.522, 2.948, 10.374], [8.756, 3.938, 8.013], [3.432, 5.638, 8.461], [9.342, 2.672, 8.844], [0.558, 2.48, 13.245], [1.81, 7.499, 12.19], [6.783, 2.619, 10.462], [3.393, 7.773, 11.797], [5.549, 5.031, 10.461], [2.728, 0.696, 10.939], [1.164, 6.533, 9.968], [0.407, 1.832, 6.713], [3.043, 1.366, 8.43], [9.001, 9.326, 8.561], [4.945, 4.82, 6.331], [0.233, 7.231, 5.662], [10.272, 8.873, 10.992], [9.237, 6.753, 6.101], [3.436, 7.732, 10.142], [8.638, 3.799, 6.386], [2.546, 6.866, 9.086], [3.883, 5.871, 6.906], [1.753, 7.31, 6.188], [0.488, 7.406, 11.23], [5.289, 2.334, 13.413], [5.272, 0.556, 10.138], [9.83, 2.774, 5.885], [2.514, 5.866, 6.011], [5.71, 3.415, 8.359], [6.323, 1.371, 12.572], [0.346, 0.973, 13.557], [7.04, 8.724, 6.185], [5.278, 3.99, 12.841], [9.627, 0.21, 12.779], [8.46, 1.379, 8.366], [5.555, 3.517, 9.924], [7.869, 0.058, 10.87], [4.424, 7.41, 6.931], [8.177, 6.998, 11.629], [5.634, 8.903, 5.381], [5.548, 5.404, 12.044], [6.618, 1.093, 11.004], [9.16, 6.843, 7.724], [8.917, 5.226, 5.673], [3.81, 1.292, 9.891], [7.919, 7.268, 10.033], [3.354, 1.25, 6.862], [6.888, 8.104, 7.706], [9.747, 6.45, 11.756], [7.098, 3.296, 6.089], [4.581, 2.198, 6.35], [8.854, 0.055, 7.516], [10.446, 0.7, 15.167], [3.882, 1.512, 13.111], [1.863, 7.658, 7.808], [7.054, 6.03, 12.309], [4.408, 6.574, 12.305], [3.068, 0.243, 12.498], [8.114, 7.74, 5.438], [9.184, 1.479, 26.605], [1.168, 1.4, 20.874], [4.249, 9.291, 15.457], [6.375, 1.476, 26.655], [9.185, 4.981, 26.602], [0.591, 6.694, 16.762], [1.445, 3.228, 24.843], [3.941, 8.477, 26.606], [5.289, 0.135, 20.86], [3.762, 1.444, 23.028], [3.713, 6.706, 22.382], [10.48, 10.226, 26.232], [9.027, 6.32, 18.491], [9.07, 3.189, 22.46], [3.936, 1.484, 26.601], [1.14, 5.346, 19.158], [7.813, 1.478, 25.132], [5.308, 8.106, 22.406], [3.976, 6.727, 24.646], [7.968, 8.476, 23.066], [9.191, 8.48, 26.605], [3.148, 1.879, 16.416], [5.192, 5.154, 18.261], [3.932, 4.981, 26.606], [6.374, 4.977, 26.656], [3.97, 3.235, 24.646], [6.154, 4.097, 19.728], [5.23, 6.728, 26.232], [9.186, 10.172, 22.471], [2.564, 4.979, 25.13], [4.11, 10.026, 22.516], [9.915, 6.657, 22.664], [4.515, 6.727, 19.321], [6.696, 3.228, 24.842], [10.482, 6.728, 26.227], [0.032, 4.657, 22.491], [7.889, 9.857, 20.71], [8.018, 1.431, 22.97], [1.906, 1.577, 18.893], [9.222, 3.227, 24.648], [4.14, 3.403, 22.528], [1.546, 4.694, 21.111], [7.812, 4.978, 25.131], [1.446, 8.698, 21.136], [9.224, 10.226, 24.648], [1.126, 4.979, 26.653], [9.31, 1.39, 18.753], [6.85, 6.676, 22.267], [1.125, 1.477, 26.659], [6.382, 8.48, 26.657], [6.699, 10.227, 24.84], [5.225, 3.228, 26.23], [7.494, 3.421, 18.276], [2.497, 2.935, 21.335], [6.7, 6.729, 24.845], [5.232, 10.226, 26.23], [1.449, 10.228, 24.843], [3.975, 10.225, 24.649], [7.995, 5.025, 23.061], [9.225, 6.73, 24.645], [6.198, 6.056, 20.405], [2.568, 8.479, 25.132], [2.561, 1.479, 25.132], [0.046, 3.184, 20.333], [8.658, 6.776, 21.262], [1.451, 6.73, 24.838], [4.636, 2.612, 18.666], [10.476, 3.227, 26.232], [2.753, 8.532, 23.015], [7.817, 8.478, 25.133], [1.132, 8.477, 26.655], [0.076, 8.635, 22.698], [2.546, 10.45, 21.273], [3.933, 7.685, 15.836], [0.665, 8.06, 19.23], [5.319, 6.756, 15.41], [9.165, 3.039, 18.965], [10.199, 8.408, 14.71], [0.185, 6.604, 18.384], [10.471, 1.611, 22.489], [3.523, 5.42, 20.608], [1.688, 0.047, 13.299], [10.039, 3.81, 17.748], [4.078, 10.45, 18.148], [1.271, 6.69, 21.637], [2.698, 4.935, 23.005], [5.671, 2.491, 14.922], [3.452, 1.517, 18.024], [1.094, 3.675, 11.236], [1.567, 9.312, 16.559], [6.772, 0.544, 18.511], [2.659, 7.126, 14.892], [9.372, 9.378, 17.148], [5.513, 3.046, 21.213], [3.623, 7.418, 17.586], [5.947, 8.432, 19.138], [5.247, 5.385, 22.743], [0.024, 10.217, 20.775], [6.428, 4.43, 16.035], [6.453, 9.977, 19.75], [8.141, 3.585, 20.579], [0.018, 9.535, 15.915], [3.369, 7.949, 20.568]]}, "structure_after_r2SCAN": {"cell_angstrom": [10.5, 10.5, 32.0], "elements": "Si O Si O O O O O O Si O O Si O O O Si O O O Si O O O Si O O O O O Si O Si Si Si Si Si Si O O O O O Si Si O O O Si O O Si O Si Si O O Si O Si O O O O Si O O O O O Si O O Hf O O O O O O O O Hf Hf O Hf O O Hf O O O O O O O O O Hf Hf Hf Hf Hf Hf Hf O Hf O O O O O Hf Hf Hf Hf O O O Hf O O O Hf O O O Hf O O O O O Hf Hf O O O O Hf O Hf O O O Tc O O Tc O Tc O O O O O O O O Tc Ba O O O O O O O O O Ba Tc O Tc O", "tags": "0010100110000100011111110000010100001110001101101101011001100100011011102112212211121121212121122212121112211112112122112222112222121221121212211111111111111111111111111111111", "positions_angstrom": [[4.132, 8.754, 6.043], [2.688, 8.373, 5.341], [8.965, 9.635, 11.767], [7.721, 10.191, 6.404], [8.114, 8.376, 12.376], [3.812, 10.216, 6.651], [1.936, 1.716, 6.161], [4.096, 2.828, 10.316], [3.793, 9.214, 12.381], [5.612, 3.394, 6.755], [0.353, 2.418, 8.251], [10.269, 0.332, 6.757], [8.254, 7.881, 8.578], [9.512, 2.922, 10.384], [8.756, 3.938, 8.013], [3.432, 5.638, 8.461], [9.342, 2.672, 8.844], [0.405, 2.341, 13.494], [1.822, 7.452, 12.196], [6.782, 2.587, 10.46], [3.403, 7.739, 11.799], [5.539, 5.004, 10.458], [2.73, 0.65, 10.929], [1.163, 6.525, 9.964], [0.407, 1.832, 6.713], [3.043, 1.366, 8.43], [9.001, 9.326, 8.561], [4.945, 4.82, 6.331], [0.233, 7.231, 5.662], [10.26, 8.833, 11.025], [9.237, 6.753, 6.101], [3.437, 7.726, 10.146], [8.638, 3.799, 6.386], [2.546, 6.866, 9.086], [3.883, 5.871, 6.906], [1.753, 7.31, 6.188], [0.496, 7.373, 11.236], [5.264, 2.31, 13.403], [5.268, 0.527, 10.124], [9.83, 2.774, 5.885], [2.514, 5.866, 6.011], [5.71, 3.415, 8.359], [6.286, 1.332, 12.562], [0.318, 0.796, 13.68], [7.04, 8.724, 6.185], [5.25, 3.933, 12.804], [9.584, 0.081, 12.887], [8.46, 1.379, 8.366], [5.552, 3.489, 9.925], [7.868, 0.023, 10.91], [4.424, 7.41, 6.931], [8.178, 6.942, 11.617], [5.634, 8.903, 5.381], [5.545, 5.356, 12.044], [6.606, 1.06, 11.001], [9.16, 6.843, 7.724], [8.917, 5.226, 5.673], [3.804, 1.273, 9.887], [7.933, 7.25, 10.03], [3.354, 1.25, 6.862], [6.888, 8.104, 7.706], [9.756, 6.4, 11.759], [7.098, 3.296, 6.089], [4.581, 2.198, 6.35], [8.854, 0.055, 7.516], [10.552, 0.306, 15.274], [3.85, 1.48, 13.119], [1.863, 7.658, 7.808], [7.067, 5.958, 12.285], [4.416, 6.538, 12.304], [3.066, 0.202, 12.484], [8.114, 7.74, 5.438], [9.411, 0.77, 26.806], [1.398, 0.698, 21.011], [4.734, 8.769, 15.846], [6.602, 0.768, 26.856], [9.412, 4.273, 26.804], [0.939, 6.162, 16.881], [1.672, 2.519, 25.044], [4.167, 7.769, 26.807], [5.542, -0.566, 21.072], [4.014, 0.74, 23.209], [3.932, 5.997, 22.587], [10.706, 9.517, 26.433], [9.298, 5.768, 18.522], [9.225, 2.485, 22.683], [4.162, 0.775, 26.802], [1.339, 4.737, 19.268], [8.04, 0.77, 25.333], [5.534, 7.412, 22.609], [4.203, 6.018, 24.847], [8.192, 7.774, 23.261], [9.418, 7.771, 26.806], [3.576, 0.997, 16.605], [5.465, 4.459, 18.456], [4.159, 4.273, 26.808], [6.601, 4.268, 26.857], [4.197, 2.526, 24.847], [6.432, 3.392, 19.916], [5.456, 6.019, 26.433], [9.422, 9.459, 22.66], [2.791, 4.271, 25.331], [4.333, 9.312, 22.715], [10.139, 5.928, 22.851], [4.759, 6.012, 19.509], [6.922, 2.52, 25.043], [10.709, 6.02, 26.428], [0.225, 3.914, 22.576], [8.133, 9.125, 20.907], [8.233, 0.704, 23.18], [2.219, 0.837, 19.043], [9.448, 2.518, 24.849], [4.348, 2.695, 22.713], [1.77, 4.008, 21.236], [8.039, 4.27, 25.332], [1.675, 7.999, 21.341], [9.451, 9.518, 24.849], [1.353, 4.27, 26.854], [9.576, 0.687, 18.862], [7.066, 5.988, 22.471], [1.352, 0.768, 26.86], [6.608, 7.771, 26.858], [6.926, 9.519, 25.041], [5.452, 2.52, 26.431], [7.774, 2.739, 18.438], [2.699, 2.233, 21.527], [6.927, 6.021, 25.046], [5.459, 9.518, 26.431], [1.675, 9.52, 25.044], [4.202, 9.516, 24.85], [8.22, 4.327, 23.258], [9.452, 6.021, 24.846], [6.416, 5.344, 20.618], [2.794, 7.771, 25.333], [2.788, 0.77, 25.334], [0.381, 2.504, 20.31], [8.883, 6.075, 21.453], [1.678, 6.021, 25.039], [4.936, 1.869, 18.861], [10.702, 2.518, 26.433], [2.97, 7.825, 23.21], [8.044, 7.77, 25.334], [1.359, 7.768, 26.856], [0.298, 7.921, 22.9], [2.765, 9.758, 21.486], [4.288, 7.164, 16.036], [0.933, 7.46, 19.377], [5.622, 6.186, 15.554], [9.456, 2.342, 19.071], [10.678, 8.034, 14.65], [0.463, 6.038, 18.48], [10.656, 0.966, 22.581], [3.733, 4.721, 20.784], [1.682, -0.02, 13.269], [10.25, 3.109, 17.798], [4.423, 9.677, 18.491], [1.476, 5.984, 21.795], [2.904, 4.232, 23.187], [5.672, 2.443, 14.908], [3.793, 0.728, 18.238], [0.911, 3.694, 11.53], [1.843, 9.003, 16.637], [7.04, -0.173, 18.73], [2.987, 6.82, 15.029], [9.644, 8.74, 17.09], [5.751, 2.38, 21.409], [3.915, 6.76, 17.746], [6.226, 7.709, 19.351], [5.466, 4.692, 22.944], [0.255, 9.509, 20.971], [6.867, 3.975, 16.226], [6.694, 9.26, 19.964], [8.434, 2.828, 20.741], [0.31, 9.115, 15.928], [3.619, 7.246, 20.772]]}, "run_times": ["melt and quench of 2 cells with the learned potential PET-MAD, 64 runs (175 atoms): 2,248 to 10,662 s each on 4 vCPUs (AMD EPYC, Intel Xeon).", "r²SCAN relaxation, 127 runs (175 atoms): 218 to 2,602 s each on 16 vCPUs (AMD EPYC, Intel Xeon).", "HSE06 single point, 2 runs (175 atoms): 895 to 1,028 s each on 16 vCPUs (AMD EPYC)."]}